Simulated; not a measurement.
{"material": "amorphous Ge₄₀S₂₁Te₂₁Se₁₈", "family": "selector and phase-change alloys", "design": {"base": "Ge", "second": "Te", "second_percent": 21, "third": "S", "third_percent": 21, "fourth": "Se", "fourth_percent": 18}, "nominal_atomic_percent": {"Ge": 40.0, "S": 21.0, "Se": 18.0, "Te": 21.0}, "method": "One cell of this glass, which learned potentials quenched from the melt and DFT then relaxed. One cell's values scatter about the glass's. The melts were cooled under a load, which was chosen to bring six trial glasses near their measured densities. So fast a quench leaves more disorder than a real glass has, and the composition may really crystallise or unmix. VASP then calculated the cells in r²SCAN+rVV10 at one k-point, without spin. A cell counts as relaxed if no force is over 0.15 eV/Å. A learned potential proposes how the ions follow a strain or a field, and directions in which it slides are pinned. That can leave one cell's modulus a fifth too high. The moduli are Voigt's averages, an upper bound. Neighbours are counted within 0.4 Å of the sum of their covalent radii but not across four-membered rings, and their means are over the atoms. The mean bond length averages each kind of bond's median. The formation energy is from the elements' crystals and molecules, whose runs had their own cutoff and k-meshes, with no correction. The electrons' responses are plain r²SCAN's. The spectrum is of independent electrons on a finer mesh, with the empty bands raised by HSE06's shift. Tauc's line is fitted where α is 100,000 to 400,000 per cm. The index is at 1550 nm, from that spectrum alone. The index leaves out the defects' absorption, below the Tauc gap or under 0.25 eV in r²SCAN. A nearly gapless cell's index can be a fifth from the others'.", "check_against_measurements": {"summary": "Against measurements on chalcogenide films and glasses, this method's mean error, and its root-mean-square error in a change, were: density 3% low and 4% (32 cases, and 1 with no value); Young's modulus 14% low and 20% (32 cases); index 7% high and 11% (18 cases); dielectric constant κ 4% high and 24% (8 cases, and 2 with no value); Tauc gap 22% low and 29% (27 cases). Over amorphous materials of all sorts, they were 1% high and 2% for 50 bond lengths, and 1% high and 13% for 53 coordination numbers. Between like materials the Tauc gap did no better than predicting no change. There were too few cases to judge dielectric constant κ. No formation energy or thermal conductivity was compared.", "properties": {"density": {"bar": "met", "least_change_taken_as_resolved": "10%"}, "Young's modulus": {"bar": "missed, with an error in a change of 20%, against a bar of 13% and 44% for predicting no change", "least_change_taken_as_resolved": "22%"}, "refractive index": {"bar": "missed, with an error in a change of 11%, against a bar of 3.5% and 22% for predicting no change", "least_change_taken_as_resolved": "13%"}, "mean bond length": {"bar": "missed, with an error in a change of 2.7% among films, against a bar of 2% and 22% for predicting no change", "least_change_taken_as_resolved": "4%"}, "mean coordination number": {"bar": "missed, with an error in a change of 13% (15% among films), against a bar of 10% and 69% for predicting no change", "least_change_taken_as_resolved": "17%"}}, "failed": {"Tauc gap, between like materials": "an error in a change of 29%, against a bar of 9% and 24% for predicting no change"}}, "atoms_in_the_cell": {"Ge": 40, "S": 21, "Se": 18, "Te": 21}, "density_g_per_cm3": 4.581, "youngs_modulus_gpa": 26.606, "mean_coordination": 2.78, "mean_bond_length_angstrom": 2.448, "formation_energy_ev_per_atom": -0.111, "static_dielectric_constant": 17.59, "refractive_index": 3.368, "tauc_gap_ev": 1.047, "bulk_modulus_gpa": 21.739, "shear_modulus_gpa": 10.265, "electronic_dielectric_constant": 9.821, "hse06_gap_between_levels_at_gamma_ev": 0.909, "failures": [], "structure_from_the_learned_potential": {"cubic_cell_side_angstrom": 14.014, "positions_angstrom": {"Ge": [[9.23, 0.413, 6.174], [1.464, 8.179, 3.157], [9.636, 8.428, 9.513], [1.3, 7.884, 9.013], [11.033, 12.406, 3.873], [8.732, 12.709, 1.253], [7.165, 6.816, 7.352], [2.198, 11.073, 5.134], [13.913, 0.564, 5.472], [0.037, 0.892, 11.837], [5.965, 11.305, 13.257], [12.966, 9.223, 10.689], [3.147, 12.995, 0.599], [1.975, 2.686, 2.915], [7.328, 4.822, 2.287], [11.404, 1.553, 9.151], [12.079, 7.556, 3.73], [4.976, 8.201, 12.272], [9.935, 4.893, 9.534], [4.571, 0.196, 5.51], [10.605, 12.001, 10.267], [10.569, 2.115, 11.408], [3.616, 5.618, 12.618], [3.185, 4.374, 8.371], [0.474, 11.19, 3.268], [7.597, 1.172, 2.87], [7.813, 10.743, 7.71], [0.63, 12.505, 11.479], [13.65, 5.279, 1.911], [8.595, 7.661, 4.294], [1.41, 0.293, 3.507], [5.394, 13.424, 8.859], [1.118, 2.51, 13.461], [8.572, 1.024, 8.668], [4.704, 3.004, 10.168], [0.522, 13.948, 7.884], [6.484, 8.382, 1.22], [2.571, 2.858, 6.452], [7.473, 4.111, 12.589], [3.849, 13.219, 10.867]], "S": [[2.807, 0.701, 7.195], [6.993, 7.755, 13.135], [4.413, 6.63, 10.756], [3.419, 7.566, 13.749], [12.165, 5.312, 3.569], [0.606, 9.612, 1.669], [0.296, 13.074, 2.002], [10.452, 6.709, 8.314], [10.358, 10.313, 8.515], [3.22, 12.964, 3.955], [3.131, 1.393, 10.83], [7.938, 1.869, 4.94], [13.967, 8.097, 4.833], [5.16, 10.236, 1.069], [2.011, 11.714, 12.981], [12.707, 11.289, 11.669], [10.677, 11.714, 1.789], [5.059, 10.272, 11.46], [10.558, 8.331, 5.16], [12.649, 11.165, 4.647], [5.18, 13.386, 13.129]], "Se": [[1.459, 4.615, 12.306], [1.04, 8.366, 11.365], [6.127, 2.779, 2.002], [11.257, 4.406, 11.507], [1.87, 5.876, 2.532], [8.452, 9.083, 2.351], [8.359, 11.426, 13.28], [13.148, 6.756, 0.125], [2.986, 1.626, 0.629], [5.163, 3.956, 13.351], [9.431, 0.983, 1.367], [6.982, 8.65, 5.705], [11.645, 13.327, 8.376], [3.973, 2.836, 4.524], [3.393, 9.133, 4.092], [0.266, 2.953, 5.729], [11.823, 0.586, 12.718], [7.258, 8.629, 9.28]], "Te": [[0.792, 5.433, 8.473], [13.212, 9.137, 8.118], [8.579, 5.055, 4.559], [13.184, 2.845, 1.171], [11.33, 8.15, 1.279], [7.72, 12.635, 9.802], [5.363, 6.502, 2.562], [11.47, 0.978, 4.485], [9.092, 5.083, 0.384], [10.775, 8.242, 11.809], [6.04, 1.85, 7.963], [7.462, 5.248, 10.229], [0.037, 2.126, 9.532], [8.05, 1.624, 11.909], [5.12, 11.734, 6.925], [8.901, 11.988, 5.26], [6.485, 12.878, 2.594], [3.529, 8.744, 7.986], [1.728, 11.956, 9.181], [10.602, 3.378, 7.48], [4.352, 6.307, 6.887]]}}, "structure_relaxed_by_dft": {"cubic_cell_side_angstrom": 14.067, "positions_angstrom": {"Ge": [[9.524, 0.545, 6.304], [1.487, 8.203, 3.001], [9.605, 8.521, 9.493], [1.167, 7.87, 9.015], [11.152, 12.5, 3.836], [8.777, 12.74, 1.281], [7.141, 6.814, 7.385], [2.261, 11.113, 5.01], [13.956, 0.342, 5.539], [14.054, 0.843, 11.893], [6.043, 11.33, 13.369], [12.972, 9.308, 10.788], [2.955, 12.949, 0.779], [2.087, 2.686, 2.805], [7.355, 4.868, 2.31], [11.565, 1.616, 9.309], [12.17, 7.533, 3.735], [4.987, 8.219, 12.393], [9.908, 4.948, 9.628], [4.691, 0.231, 5.39], [10.427, 12.005, 10.184], [10.602, 2.112, 11.522], [3.656, 5.602, 12.684], [3.078, 4.38, 8.357], [0.584, 11.24, 3.082], [7.677, 1.202, 2.967], [7.692, 10.807, 7.633], [0.569, 12.533, 11.369], [13.755, 5.252, 1.889], [8.683, 7.695, 4.308], [1.337, 0.38, 3.512], [5.109, 13.485, 8.774], [1.227, 2.342, 13.509], [8.356, 1.133, 8.983], [4.521, 2.942, 10.289], [0.695, 0.09, 8.014], [6.532, 8.407, 1.269], [2.536, 2.854, 6.401], [7.482, 4.151, 12.62], [3.929, 13.086, 11.217]], "S": [[2.894, 0.695, 7.077], [7.02, 7.738, 13.241], [4.416, 6.677, 10.84], [3.42, 7.539, 13.843], [12.353, 5.287, 3.628], [0.574, 9.629, 1.5], [0.481, 13.142, 1.782], [10.501, 6.747, 8.42], [10.302, 10.374, 8.411], [3.213, 13.1, 3.894], [3.098, 1.229, 10.993], [8.037, 1.897, 5.027], [0.025, 8.179, 4.721], [5.21, 10.25, 1.115], [2.223, 11.978, 12.779], [12.835, 11.297, 11.891], [10.753, 11.769, 1.77], [5.15, 10.276, 11.56], [10.669, 8.344, 5.175], [12.868, 11.325, 4.532], [5.298, 13.401, 13.299]], "Se": [[1.505, 4.557, 12.491], [0.922, 8.221, 11.387], [6.191, 2.796, 2.053], [11.094, 4.481, 11.699], [1.928, 5.907, 2.431], [8.535, 9.119, 2.354], [8.438, 11.393, 13.393], [13.162, 6.702, 0.101], [3.11, 1.512, 0.68], [5.198, 3.948, 13.436], [9.452, 0.973, 1.384], [7.038, 8.666, 5.709], [11.71, 13.463, 8.488], [3.999, 2.9, 4.51], [3.422, 9.143, 3.966], [0.231, 2.83, 5.744], [11.829, 0.598, 12.885], [7.215, 8.67, 9.254]], "Te": [[0.692, 5.519, 8.115], [13.187, 9.255, 8.196], [8.644, 5.076, 4.576], [13.311, 2.821, 1.128], [11.298, 7.981, 1.306], [7.6, 12.678, 9.81], [5.418, 6.57, 2.685], [11.616, 0.992, 4.39], [9.123, 5.08, 0.394], [10.655, 8.509, 11.847], [5.982, 2.02, 8.07], [7.424, 5.298, 10.259], [13.965, 2.495, 9.91], [8.046, 1.577, 11.907], [5.149, 11.726, 6.759], [9.136, 12.092, 5.348], [6.568, 12.95, 2.697], [3.413, 8.794, 8.062], [1.798, 11.921, 9.161], [10.7, 3.421, 7.624], [4.346, 6.379, 6.929]]}}, "run_times": ["melt and quench on a learned NEP in LAMMPS, and an anneal on PET-MAD-S 1.6, 6 runs (100 atoms): 1,198 to 1,264 s each on 4 vCPUs (AMD EPYC).", "r²SCAN+rVV10 relaxation in VASP, 6 runs (100 atoms): 361 to 944 s each on 16 vCPUs (AMD EPYC, Intel Xeon).", "r²SCAN response to a field in VASP, 4 runs (100 atoms): 1,571 to 3,294 s each on 16 vCPUs (AMD EPYC, Intel Xeon).", "r²SCAN+rVV10 force constants in VASP, 4 runs (100 atoms): 514 to 706 s each on 16 vCPUs (AMD EPYC, Intel Xeon).", "r²SCAN+rVV10 elastic constants in VASP, 6 runs (100 atoms): 737 to 891 s each on 16 vCPUs (AMD EPYC, Intel Xeon).", "HSE06 levels in VASP, 4 runs (100 atoms): 145 to 241 s each on 16 vCPUs (AMD EPYC, Intel Xeon).", "r²SCAN optical spectrum in VASP, 4 runs (100 atoms): 427 to 840 s each on 16 vCPUs (AMD EPYC, Intel Xeon)."]}